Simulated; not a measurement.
{"formula": "Tl5AcS4", "space_group": "C2/m", "property": "Bader charges", "method": {"name": "r²SCAN+rVV10, with Bader's analysis of the density", "program": "our DFT code", "known_error": "In our tests on over 100 crystals, our DFT code's and VASP's mean charges of an element differed by 0.01 e in the median, and by about 0.3 e at most, in perchlorates, where our DFT code's match a calculation with all the electrons."}, "notes": ["Sites are numbered by element in the order of the structure's list, and are given only where an element's atoms differ by 0.05 e or more.", "A Bader charge is not an oxidation state: in a salt it's usually smaller, and in an alloy it also counts how the atoms share the space.", "Our own script averages the atoms' charges, and gives any maximum of the density on a bond between two like atoms of a non-metal or metalloid to those atoms.", "The values leave out spin–orbit coupling.", "The remaining notes are on the crystal's structure and ground state.", "Without spin–orbit coupling, a narrow gap in r²SCAN+rVV10 of a compound of Sb, Te, Hg or Tl can be too wide as well as too narrow.", "With spin–orbit coupling a gap in r²SCAN+rVV10 is usually too narrow, so it needn't be nearer the real one than the gap without."], "values": {"mean_charges_e": {"Tl": 0.51, "Ac": 2.04, "S": -1.15}, "charges_of_unlike_sites_e": {"Tl1": 0.56, "Tl2": 0.47, "Tl3": 0.52, "S1": -1.08, "S2": -1.21}, "mean_basin_volumes_Å3": {"Tl": 31.2, "Ac": 24.4, "S": 30.0}}, "structure": {"cell": {"a": 18.446, "b": 4.327, "c": 8.291, "beta": 114.91}, "sites": [["Tl", "2a", 0, 0, 0], ["Tl", "4i", 0.2942, 0, 0.1878], ["Tl", "4i", 0.3467, 0, 0.7103], ["Ac", "2c", 0, 0, 0.5], ["S", "4i", 0.1669, 0, 0.5399], ["S", "4i", 0.4537, 0, 0.2282]], "relaxed_in": "r²SCAN+rVV10", "starting_structure": "a calculated one from the Alexandria database"}, "ground_state": {"method": "r²SCAN+rVV10", "program": "our DFT code", "energy_above_hull_meV_per_atom": 35, "magnetic_order": "none"}, "run_times": {"this_property": ["Our DFT code, r²SCAN+rVV10 single point with Bader charges (10 atoms, 135 k-points): 15 s on 16 vCPUs (Intel Xeon)."]}}